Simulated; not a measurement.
{"material": "Ni₃Sn₄ on 6H-SiC(0001)", "family": "contacts to silicon carbide", "design": {"semiconductor": "6H-SiC", "face": "(0001)", "contact": "Ni3Sn4"}, "name": "Ni₃Sn₄ on 6H-SiC(0001)", "semiconductor": "6H-SiC", "semiconductor_face": "(0001)", "contact": "Ni3Sn4", "contact_structure": "relaxed from COD 2106093", "contact_space_group": "C2/m", "spin": "none, so any magnetic order is left out", "terminating_element": null, "segregated_element": null, "method": "Periodic cells of alternating semiconductor and contact, each with two interfaces and its own orientation of the contact, which takes the strain. The learned potential PET-MAD chose each cell's endings and arrangement. Our DFT code then relaxed all but the semiconductor's middle in r²SCAN (PAW, 480 eV). A barrier joins r²SCAN's Fermi level to the bulk's HSE06 band edges through the electrostatic potential in that middle, with spin–orbit coupling in the valence edge. It is the named face's, and the interface energy is the mean of that face's and the opposite one's. The interface energy is against the bulk semiconductor and the strained contact, whose strain energy is the learned potential's, at the chemical potentials given, which are in the middle of any range that is left free, and against the pure element for any added atoms. That with no reservoir has each cell at the potentials that favour it least, of those that the two crystals allow. A relaxation has settled once its forces are under 0.12 eV/Å and the next step promises under 0.03 eV, or once they are under 0.35 eV/Å and two steps have gained under 0.03 eV.", "check_against_measurements": {"summary": "This method failed its comparison with measurements on such contacts. Against 8 published barriers of cleanly laid or reacted contacts on bare 6H-SiC, it was 0.39 eV off (root mean square), and 0.18 eV too high on average. Seven more, on oxygen-covered 3C-SiC, were 0.71 eV too low. Over all 15, the difference between two contacts was 0.51 eV off, which is worse than the 0.41 eV of predicting none, and had the right sign in only 12 of 23 pairs that differ by 0.2 eV or more. Most compounds, and interface energies, are unchecked. The calculated gaps are 0.11 to 0.14 eV under the measured ones in Hara's thesis (Kyoto University). So these values are this method's, and aren't known to be a real contact's.", "properties": {}}, "notes": ["on this polar face the barrier is rough, as the potential's slope in the semiconductor's middle is followed in a straight line to the face", "every interface is clean and at 0 K; the search lets the outer 3 to 4 Å of each crystal mix, which for a reactive metal can take up most or all of the contact, as that may be only 11 Å thick", "the search is short and can miss the lowest arrangement, and the barriers have no image lowering or band bending", "the k-mesh is shifted to leave out the zone's centre, so states at a band's very edge aren't sampled; a negative barrier means that the Fermi level lies in the band, and its size is rough", "VASP supplied the band edges' small steps from the k-mesh to the true extrema, and the spin–orbit shift", "the search could add or remove outer atoms, so the element that meets the contact needn't be the one that usually ends this face"], "electron_barrier_eV": 1.09, "hole_barrier_eV": 1.82, "hse06_band_gap_eV": 2.91, "interface_energy_J_per_m2": 1.59, "interface_energy_with_no_reservoir_J_per_m2": 2.16, "values_are": "means over the cells", "cells_without_a_result": 0, "barrier_standard_error_eV": 0.19, "barrier_standard_error_is": "from the 0.27 eV by which such a contact's cells usually scatter", "chemical_potentials_against_the_elements_eV": {"Si": -0.36, "C": -0.36, "Ni": -0.29, "Sn": -0.21}, "cells": [{"contact_face": "(100)", "contact_strains_percent": [2.4, 1.1], "area_angstrom2": 65.6, "formula": "C64Ni25Si72Sn24", "electron_barrier_eV": 1.08, "hole_barrier_eV": 1.83, "interface_energy_J_per_m2": 1.53, "rough_electron_barrier_at_the_opposite_face_eV": 1.15, "k_mesh": [6, 2, 1], "largest_force_eV_per_angstrom": 0.076, "relaxation_settled": true, "thickest_mixed_layer_angstrom": 0.0, "contact_atoms": 49, "contact_atoms_over_3.6_angstrom_from_the_semiconductors": 29, "structure_from_the_learned_potential": {"lattice_angstrom": [[0.0, 5.329, 0.0], [-12.307, 0.0, 0.0], [5.14, -1.459, 35.074]], "species": ["Ni", "Ni", "Ni", "Sn", "Sn", "Sn", "Sn", "Ni", "Sn", "Sn", "Ni", "Ni", "Ni", "Ni", "Ni", "Si", "Si", "Si", "Si", "Si", "Si", "Si", "Si", "C", "C", "C", "C", "C", "C", "C", "C", "Si", "Si", "Si", "Si", "Si", "Si", "Si", "Si", "C", "C", "C", "C", "C", "C", "C", "C", "Si", "Si", "Si", "Si", "Si", "Si", "Si", "Si", "C", "C", "C", "C", "C", "C", "C", "C", "Si", "Si", "Si", "Si", "Si", "Si", "Si", "Si", "C", "C", "C", "C", "C", "C", "C", "C", "Si", "Si", "Si", "Si", "Si", "Si", "Si", "Si", "C", "C", "C", "C", "C", "C", "C", "C", "Si", "Si", "Si", "Si", "Si", "Si", "Si", "Si", "C", "C", "C", "C", "C", "C", "C", "C", "Si", "Si", "Si", "Si", "Si", "Si", "Si", "Si", "C", "C", "C", "C", "C", "C", "C", "C", "Si", "Si", "Si", "Si", "Si", "Si", "Si", "Si", "C", "C", "C", "C", "C", "C", "C", "C", "Si", "Si", "Si", "Si", "Si", "Si", "Si", "Si", "Ni", "Ni", "Ni", "Ni", "Ni", "Ni", "Ni", "Sn", "Sn", "Sn", "Sn", "Sn", "Sn", "Ni", "Ni", "Ni", "Sn", "Sn", "Sn", "Sn", "Sn", "Sn", "Ni", "Ni", "Ni", "Ni", "Ni", "Ni", "Sn", "Sn", "Sn", "Sn", "Sn", "Sn"], "cartesian_positions_angstrom": [[-10.765, 0.63, -14.264], [-6.649, 0.631, -14.087], [-2.59, 0.635, -14.068], [-8.599, 4.588, -13.32], [-0.63, 4.598, -13.31], [-4.62, 4.556, -13.205], [-10.766, 2.004, -12.226], [-10.765, 4.673, -12.112], [-2.304, 2.17, -12.078], [-6.927, 2.16, -12.083], [-2.784, 4.864, -11.218], [-6.446, 4.862, -11.212], [-4.617, 2.92, -11.074], [-0.274, 3.315, -11.012], [-8.95, 3.312, -11.014], [-10.767, 4.568, -9.848], [-3.411, 1.411, -9.797], [-5.821, 1.409, -9.798], [-4.615, 4.627, -9.755], [-1.19, 4.819, -9.694], [-8.045, 4.818, -9.693], [-12.216, 1.546, -9.67], [-9.324, 1.544, -9.67], [-6.161, 1.746, -7.935], [-3.07, 1.748, -7.934], [-10.769, 4.451, -7.886], [-1.51, 4.467, -7.857], [-4.616, 4.419, -7.865], [-7.721, 4.466, -7.857], [-12.279, 1.787, -7.805], [-9.259, 1.787, -7.805], [-1.534, 2.669, -7.293], [-7.698, 2.668, -7.294], [-4.616, 2.643, -7.279], [-3.067, 5.314, -7.236], [-6.165, 5.314, -7.236], [-10.769, 2.692, -7.212], [-9.251, 0.01, -7.19], [-12.287, 0.01, -7.19], [-9.237, -0.001, -5.317], [-10.769, 2.68, -5.326], [-6.155, 5.326, -5.348], [-7.683, 2.663, -5.375], [-3.078, 5.326, -5.348], [-4.616, 2.655, -5.374], [0.005, -0.001, -5.317], [-1.549, 2.663, -5.375], [-10.769, 4.444, -4.694], [-0.004, 1.784, -4.717], [-7.691, 4.435, -4.718], [-9.227, 1.784, -4.717], [-4.616, 4.434, -4.724], [-6.154, 1.775, -4.725], [-1.54, 4.435, -4.718], [-3.078, 1.776, -4.725], [-10.768, 4.441, -2.831], [0.0, 1.776, -2.831], [-7.692, 4.441, -2.831], [-9.23, 1.776, -2.831], [-4.615, 4.441, -2.831], [-6.153, 1.776, -2.831], [-1.538, 4.441, -2.831], [-3.077, 1.776, -2.831], [0.0, 3.553, -2.204], [-1.538, 0.888, -2.204], [-9.23, 3.553, -2.204], [-10.768, 0.888, -2.204], [-6.153, 3.553, -2.204], [-7.692, 0.888, -2.204], [-3.077, 3.553, -2.204], [-4.615, 0.888, -2.204], [0.0, 3.553, -0.317], [-1.538, 0.888, -0.317], [-9.23, 3.553, -0.317], [-10.768, 0.888, -0.317], [-6.153, 3.553, -0.317], [-7.692, 0.888, -0.317], [-3.077, 3.553, -0.317], [-4.615, 0.888, -0.317], [-9.23, 0.0, 0.314], [-10.768, 2.664, 0.314], [-6.153, 5.329, 0.314], [-7.692, 2.664, 0.314], [-3.077, 5.329, 0.314], [-4.615, 2.664, 0.314], [0.0, 0.0, 0.314], [-1.538, 2.664, 0.314], [-9.23, 0.0, 2.206], [-10.768, 2.664, 2.206], [-6.153, 5.329, 2.206], [-7.692, 2.664, 2.206], [-3.077, 5.329, 2.206], [-4.615, 2.664, 2.206], [0.0, 0.0, 2.206], [-1.538, 2.664, 2.206], [0.0, 3.553, 2.831], [-1.538, 0.888, 2.831], [-9.23, 3.553, 2.831], [-10.768, 0.888, 2.831], [-6.153, 3.553, 2.831], [-7.692, 0.888, 2.831], [-3.077, 3.553, 2.831], [-4.615, 0.888, 2.831], [0.004, 3.558, 4.716], [-1.537, 0.894, 4.709], [-9.225, 3.549, 4.734], [-10.763, 0.887, 4.72], [-6.159, 3.549, 4.733], [-7.692, 0.883, 4.73], [-3.082, 3.558, 4.716], [-4.62, 0.889, 4.72], [-10.761, 4.442, 5.348], [0.005, 1.779, 5.327], [-7.691, 4.441, 5.374], [-9.226, 1.769, 5.361], [-4.623, 4.445, 5.349], [-6.159, 1.77, 5.362], [-1.54, 4.447, 5.322], [-3.08, 1.779, 5.326], [-1.54, 4.453, 7.201], [-3.076, 1.781, 7.208], [-12.302, 1.782, 7.211], [-4.621, 4.451, 7.244], [-10.766, 4.445, 7.245], [-6.158, 1.766, 7.264], [-9.228, 1.763, 7.264], [-7.691, 4.44, 7.288], [-1.537, 2.679, 7.795], [-4.613, 2.671, 7.842], [-12.313, 5.335, 7.835], [-3.074, 5.335, 7.842], [-10.766, 2.668, 7.852], [-7.694, 2.66, 7.902], [-9.236, 5.316, 7.923], [-6.149, 5.323, 7.932], [-1.534, 2.69, 9.664], [-4.588, 2.668, 9.724], [-0.029, 0.016, 9.731], [-3.056, 0.014, 9.746], [-10.781, 2.661, 9.754], [-7.705, 2.638, 9.811], [-9.25, 5.276, 9.845], [-6.143, 5.302, 9.861], [-3.05, 1.795, 10.296], [-0.02, 1.789, 10.302], [-9.264, 1.758, 10.381], [-1.54, 4.451, 10.364], [-6.113, 1.801, 10.413], [-10.877, 4.404, 10.466], [-4.53, 4.397, 10.477], [-7.687, 4.39, 10.563], [-1.507, 2.748, 11.838], [-9.648, 0.214, 12.01], [-5.705, 0.173, 12.079], [-5.678, 2.765, 12.423], [-11.734, 4.153, 12.665], [-3.629, 4.13, 12.703], [-7.674, 4.184, 12.854], [-11.758, 1.466, 13.007], [-3.501, 1.417, 13.017], [-7.8, 1.542, 13.08], [-1.519, 4.256, 14.127], [-9.767, 4.286, 14.304], [-5.614, 4.411, 14.452], [-11.773, 2.897, 15.121], [-3.59, 2.908, 15.111], [-7.699, 2.944, 15.187], [-5.641, 1.533, 16.01], [-9.741, 1.466, 15.983], [-1.52, 1.487, 15.917], [-7.71, 4.477, 17.178], [-11.782, 4.458, 17.123], [-3.559, 4.461, 17.116], [-7.714, 1.815, 17.663], [-11.789, 1.801, 17.663], [-3.549, 1.807, 17.626], [-5.622, 0.262, 18.395], [-9.767, 0.283, 18.453], [-1.508, 0.286, 18.384], [-5.619, 2.91, 18.915], [-9.776, 2.959, 18.975], [-1.508, 2.963, 18.946], [-7.697, 0.614, 20.07], [-11.798, 0.609, 20.168], [-3.554, 0.606, 20.046]]}, "structure_relaxed_in_r2scan": {"lattice_angstrom": [[0.0, 5.329, 0.0], [-12.307, 0.0, 0.0], [5.132, -1.408, 35.086]], "species": ["Ni", "Ni", "Ni", "Sn", "Sn", "Sn", "Sn", "Ni", "Sn", "Sn", "Ni", "Ni", "Ni", "Ni", "Ni", "Si", "Si", "Si", "Si", "Si", "Si", "Si", "Si", "C", "C", "C", "C", "C", "C", "C", "C", "Si", "Si", "Si", "Si", "Si", "Si", "Si", "Si", "C", "C", "C", "C", "C", "C", "C", "C", "Si", "Si", "Si", "Si", "Si", "Si", "Si", "Si", "C", "C", "C", "C", "C", "C", "C", "C", "Si", "Si", "Si", "Si", "Si", "Si", "Si", "Si", "C", "C", "C", "C", "C", "C", "C", "C", "Si", "Si", "Si", "Si", "Si", "Si", "Si", "Si", "C", "C", "C", "C", "C", "C", "C", "C", "Si", "Si", "Si", "Si", "Si", "Si", "Si", "Si", "C", "C", "C", "C", "C", "C", "C", "C", "Si", "Si", "Si", "Si", "Si", "Si", "Si", "Si", "C", "C", "C", "C", "C", "C", "C", "C", "Si", "Si", "Si", "Si", "Si", "Si", "Si", "Si", "C", "C", "C", "C", "C", "C", "C", "C", "Si", "Si", "Si", "Si", "Si", "Si", "Si", "Si", "Ni", "Ni", "Ni", "Ni", "Ni", "Ni", "Ni", "Sn", "Sn", "Sn", "Sn", "Sn", "Sn", "Ni", "Ni", "Ni", "Sn", "Sn", "Sn", "Sn", "Sn", "Sn", "Ni", "Ni", "Ni", "Ni", "Ni", "Ni", "Sn", "Sn", "Sn", "Sn", "Sn", "Sn"], "cartesian_positions_angstrom": [[-10.763, 0.597, -14.261], [-6.656, 0.592, -14.123], [-2.584, 0.597, -14.08], [-8.608, 4.552, -13.332], [-0.618, 4.56, -13.316], [-4.622, 4.547, -13.19], [-10.771, 1.965, -12.174], [-10.762, 4.679, -12.115], [-2.284, 2.15, -12.082], [-6.942, 2.134, -12.097], [-2.783, 4.899, -11.204], [-6.447, 4.882, -11.197], [-4.618, 2.932, -11.074], [-0.248, 3.308, -10.993], [-8.97, 3.3, -11.002], [-10.77, 4.546, -9.849], [-3.425, 1.423, -9.792], [-5.809, 1.419, -9.796], [-4.613, 4.632, -9.747], [-1.181, 4.786, -9.681], [-8.053, 4.782, -9.682], [-12.305, 1.547, -9.666], [-9.236, 1.542, -9.67], [-6.159, 1.754, -7.936], [-3.073, 1.754, -7.935], [-10.768, 4.465, -7.888], [-1.514, 4.473, -7.847], [-4.615, 4.432, -7.862], [-7.718, 4.472, -7.848], [-12.279, 1.79, -7.805], [-9.259, 1.789, -7.808], [-1.534, 2.675, -7.292], [-7.698, 2.674, -7.293], [-4.616, 2.653, -7.282], [-3.066, 5.324, -7.233], [-6.164, 5.323, -7.235], [-10.769, 2.702, -7.222], [-9.25, 0.016, -7.187], [-12.287, 0.016, -7.187], [-9.239, 0.002, -5.313], [-10.768, 2.682, -5.328], [-6.154, 5.33, -5.345], [-7.682, 2.665, -5.371], [-3.076, 5.33, -5.344], [-4.616, 2.658, -5.37], [0.008, 0.001, -5.312], [-1.549, 2.666, -5.37], [-10.768, 4.443, -4.697], [-0.003, 1.787, -4.721], [-7.691, 4.437, -4.721], [-9.227, 1.787, -4.721], [-4.615, 4.437, -4.727], [-6.153, 1.778, -4.728], [-1.539, 4.437, -4.721], [-3.078, 1.778, -4.727], [-10.768, 4.441, -2.831], [0.0, 1.776, -2.831], [-7.692, 4.441, -2.831], [-9.23, 1.776, -2.831], [-4.615, 4.441, -2.831], [-6.153, 1.776, -2.831], [-1.538, 4.441, -2.831], [-3.077, 1.776, -2.831], [0.0, 3.553, -2.204], [-1.538, 0.888, -2.204], [-9.23, 3.553, -2.204], [-10.768, 0.888, -2.204], [-6.153, 3.553, -2.204], [-7.692, 0.888, -2.204], [-3.077, 3.553, -2.204], [-4.615, 0.888, -2.204], [0.0, 3.553, -0.317], [-1.538, 0.888, -0.317], [-9.23, 3.553, -0.317], [-10.768, 0.888, -0.317], [-6.153, 3.553, -0.317], [-7.692, 0.888, -0.317], [-3.077, 3.553, -0.317], [-4.615, 0.888, -0.317], [-9.23, 0.0, 0.314], [-10.768, 2.664, 0.314], [-6.153, 5.329, 0.314], [-7.692, 2.664, 0.314], [-3.077, 5.329, 0.314], [-4.615, 2.664, 0.314], [0.0, 0.0, 0.314], [-1.538, 2.664, 0.314], [-9.23, 0.0, 2.206], [-10.768, 2.664, 2.206], [-6.153, 5.329, 2.206], [-7.692, 2.664, 2.206], [-3.077, 5.329, 2.206], [-4.615, 2.664, 2.206], [0.0, 0.0, 2.206], [-1.538, 2.664, 2.206], [0.0, 3.553, 2.831], [-1.538, 0.888, 2.831], [-9.23, 3.553, 2.831], [-10.768, 0.888, 2.831], [-6.153, 3.553, 2.831], [-7.692, 0.888, 2.831], [-3.077, 3.553, 2.831], [-4.615, 0.888, 2.831], [0.005, 3.557, 4.713], [-1.535, 0.893, 4.706], [-9.224, 3.55, 4.731], [-10.762, 0.888, 4.717], [-6.156, 3.551, 4.73], [-7.691, 0.883, 4.726], [-3.08, 3.557, 4.713], [-4.618, 0.89, 4.715], [-10.762, 4.443, 5.349], [0.006, 1.779, 5.33], [-7.69, 4.442, 5.374], [-9.225, 1.77, 5.36], [-4.619, 4.447, 5.348], [-6.157, 1.771, 5.36], [-1.538, 4.446, 5.326], [-3.076, 1.777, 5.328], [-1.537, 4.448, 7.202], [-3.07, 1.777, 7.203], [-12.298, 1.782, 7.21], [-4.617, 4.451, 7.236], [-10.763, 4.445, 7.24], [-6.154, 1.768, 7.255], [-9.226, 1.762, 7.256], [-7.688, 4.442, 7.286], [-1.533, 2.673, 7.809], [-4.606, 2.67, 7.838], [-12.311, 5.335, 7.84], [-3.07, 5.332, 7.848], [-10.761, 2.668, 7.859], [-7.693, 2.658, 7.901], [-9.236, 5.316, 7.926], [-6.142, 5.326, 7.931], [-1.524, 2.67, 9.674], [-4.576, 2.657, 9.703], [-0.023, 0.008, 9.726], [-3.051, -0.001, 9.746], [-10.771, 2.656, 9.75], [-7.696, 2.636, 9.803], [-9.244, 5.274, 9.844], [-6.132, 5.303, 9.854], [-3.049, 1.778, 10.314], [-0.004, 1.774, 10.33], [-9.255, 1.758, 10.385], [-1.529, 4.44, 10.358], [-6.104, 1.809, 10.404], [-10.88, 4.396, 10.476], [-4.522, 4.378, 10.486], [-7.677, 4.392, 10.558], [-1.517, 2.766, 11.847], [-9.646, 0.231, 12.006], [-5.741, 0.173, 12.068], [-5.715, 2.755, 12.421], [-11.723, 4.132, 12.664], [-3.678, 4.103, 12.709], [-7.692, 4.176, 12.85], [-11.746, 1.463, 13.008], [-3.541, 1.418, 13.003], [-7.821, 1.539, 13.1], [-1.529, 4.268, 14.098], [-9.775, 4.284, 14.31], [-5.63, 4.389, 14.451], [-11.78, 2.899, 15.134], [-3.59, 2.906, 15.126], [-7.717, 2.931, 15.209], [-5.652, 1.521, 15.992], [-9.75, 1.446, 15.975], [-1.528, 1.489, 15.891], [-7.717, 4.481, 17.186], [-11.779, 4.467, 17.141], [-3.563, 4.471, 17.128], [-7.715, 1.809, 17.649], [-11.804, 1.794, 17.602], [-3.553, 1.81, 17.59], [-5.635, 0.272, 18.417], [-9.782, 0.283, 18.494], [-1.502, 0.285, 18.422], [-5.625, 2.934, 18.908], [-9.772, 2.955, 18.962], [-1.519, 2.952, 18.922], [-7.697, 0.639, 20.068], [-11.798, 0.639, 20.191], [-3.573, 0.636, 20.035]]}}, {"contact_face": "(201)", "contact_strains_percent": [2.3, -1.0], "area_angstrom2": 73.8, "formula": "C81Ni30Si90Sn32", "electron_barrier_eV": 1.09, "hole_barrier_eV": 1.82, "interface_energy_J_per_m2": 1.66, "rough_electron_barrier_at_the_opposite_face_eV": 1.28, "k_mesh": [4, 4, 1], "largest_force_eV_per_angstrom": 0.091, "relaxation_settled": true, "thickest_mixed_layer_angstrom": 0.0, "contact_atoms": 62, "contact_atoms_over_3.6_angstrom_from_the_semiconductors": 39, "structure_from_the_learned_potential": {"lattice_angstrom": [[-1.538, 7.993, 0.0], [-9.23, 0.0, 0.0], [1.382, 3.377, 39.329]], "species": ["Sn", "Sn", "Sn", "Sn", "Ni", "Sn", "Ni", "Sn", "Ni", "Ni", "Ni", "Ni", "Ni", "Ni", "Si", "Si", "Si", "Si", "Si", "Si", "Si", "Si", "Si", "C", "C", "C", "C", "C", "C", "C", "C", "C", "Si", "Si", "Si", "Si", "Si", "Si", "Si", "Si", "Si", "C", "C", "C", "C", "C", "C", "C", "C", "C", "Si", "Si", "Si", "Si", "Si", "Si", "Si", "Si", "Si", "C", "C", "C", "C", "C", "C", "C", "C", "C", "Si", "Si", "Si", "Si", "Si", "Si", "Si", "Si", "Si", "C", "C", "C", "C", "C", "C", "C", "C", "C", "Si", "Si", "Si", "Si", "Si", "Si", "Si", "Si", "Si", "C", "C", "C", "C", "C", "C", "C", "C", "C", "Si", "Si", "Si", "Si", "Si", "Si", "Si", "Si", "Si", "C", "C", "C", "C", "C", "C", "C", "C", "C", "Si", "Si", "Si", "Si", "Si", "Si", "Si", "Si", "Si", "C", "C", "C", "C", "C", "C", "C", "C", "C", "Si", "Si", "Si", "Si", "Si", "Si", "Si", "Si", "Si", "C", "C", "C", "C", "C", "C", "C", "C", "C", "Si", "Si", "Si", "Si", "Si", "Si", "Si", "Si", "Si", "C", "C", "C", "C", "C", "C", "C", "C", "C", "Si", "Si", "Si", "Si", "Si", "Si", "Si", "Si", "Si", "Ni", "Ni", "Sn", "Sn", "Ni", "Ni", "Sn", "Sn", "Sn", "Sn", "Ni", "Ni", "Sn", "Sn", "Ni", "Ni", "Sn", "Sn", "Ni", "Ni", "Sn", "Sn", "Sn", "Sn", "Ni", "Ni", "Sn", "Sn", "Ni", "Ni", "Sn", "Sn", "Ni", "Ni", "Sn", "Sn", "Sn", "Sn", "Ni", "Ni", "Sn", "Sn", "Ni", "Ni", "Sn", "Sn", "Ni", "Ni"], "cartesian_positions_angstrom": [[-5.248, 0.026, -15.796], [-6.054, 3.999, -15.636], [-2.311, 0.717, -15.519], [-3.196, 4.696, -15.31], [-7.21, 1.69, -14.931], [-9.216, 3.507, -15.052], [-7.854, 5.739, -14.825], [-9.862, 7.292, -14.421], [-2.185, 2.702, -13.723], [-2.94, 6.919, -13.649], [-5.143, 7.886, -13.48], [-7.617, 7.865, -13.452], [-9.263, 1.59, -13.433], [-7.522, 3.664, -13.296], [-7.21, 5.862, -12.491], [-7.339, 1.387, -12.366], [-1.812, 0.826, -12.334], [-4.579, 5.994, -12.246], [-1.736, 5.702, -12.246], [-9.563, 3.673, -12.267], [-4.776, 1.197, -12.178], [-3.331, 3.703, -12.158], [-5.765, 3.535, -12.086], [-7.643, 6.166, -10.543], [-7.665, 0.954, -10.469], [-1.59, 0.872, -10.429], [-1.547, 6.194, -10.421], [-4.59, 6.196, -10.36], [-9.285, 3.548, -10.383], [-4.631, 0.905, -10.327], [-3.103, 3.548, -10.29], [-6.109, 3.57, -10.257], [-9.195, 7.108, -9.935], [-9.248, 1.764, -9.829], [-6.152, 7.087, -9.805], [-7.703, 4.435, -9.795], [-3.069, 7.098, -9.777], [-3.092, 1.769, -9.716], [-1.554, 4.438, -9.704], [-6.155, 1.789, -9.694], [-4.604, 4.456, -9.638], [-9.215, 7.108, -7.972], [-9.238, 1.771, -7.917], [-6.158, 7.095, -7.898], [-7.705, 4.445, -7.893], [-3.07, 7.103, -7.885], [-3.077, 1.769, -7.843], [-1.542, 4.445, -7.838], [-6.16, 1.776, -7.831], [-4.61, 4.448, -7.79], [-10.753, 7.991, -7.279], [-9.228, 5.346, -7.258], [-7.696, 7.982, -7.256], [-7.708, 2.667, -7.246], [-4.616, 7.98, -7.241], [-1.534, 2.658, -7.231], [-6.169, 5.331, -7.227], [-4.616, 2.66, -7.2], [-3.071, 5.339, -7.204], [-7.695, 7.988, -5.355], [-7.7, 2.668, -5.35], [-9.23, 5.338, -5.356], [-4.617, 7.987, -5.347], [-4.616, 2.661, -5.323], [-6.162, 5.329, -5.338], [0.007, 0.0, -5.369], [-1.536, 2.662, -5.342], [-3.074, 5.334, -5.325], [-9.23, 7.107, -4.722], [-9.229, 1.774, -4.722], [-1.534, 4.442, -4.719], [-6.157, 7.104, -4.718], [-6.16, 1.773, -4.721], [-7.698, 4.443, -4.72], [-3.071, 7.11, -4.72], [-3.075, 1.772, -4.716], [-4.617, 4.443, -4.714], [-9.23, 7.105, -2.831], [-9.23, 1.776, -2.831], [-1.538, 4.441, -2.831], [-6.153, 7.105, -2.831], [-6.153, 1.776, -2.831], [-7.692, 4.441, -2.831], [-3.077, 7.105, -2.831], [-3.077, 1.776, -2.831], [-4.615, 4.441, -2.831], [-1.538, 6.217, -2.204], [-1.538, 0.888, -2.204], [-3.077, 3.553, -2.204], [-7.692, 6.217, -2.204], [-7.692, 0.888, -2.204], [-9.23, 3.553, -2.204], [-4.615, 6.217, -2.204], [-4.615, 0.888, -2.204], [-6.153, 3.553, -2.204], [-1.538, 6.217, -0.317], [-1.538, 0.888, -0.317], [-3.077, 3.553, -0.317], [-7.692, 6.217, -0.317], [-7.692, 0.888, -0.317], [-9.23, 3.553, -0.317], [-4.615, 6.217, -0.317], [-4.615, 0.888, -0.317], [-6.153, 3.553, -0.317], [-7.692, 7.993, 0.314], [-7.692, 2.664, 0.314], [-9.23, 5.329, 0.314], [-4.615, 7.993, 0.314], [-4.615, 2.664, 0.314], [-6.153, 5.329, 0.314], [0.0, 0.0, 0.314], [-1.538, 2.664, 0.314], [-3.077, 5.329, 0.314], [-7.692, 7.993, 2.206], [-7.692, 2.664, 2.206], [-9.23, 5.329, 2.206], [-4.615, 7.993, 2.206], [-4.615, 2.664, 2.206], [-6.153, 5.329, 2.206], [0.0, 0.0, 2.206], [-1.538, 2.664, 2.206], [-3.077, 5.329, 2.206], [-1.538, 6.217, 2.831], [-1.538, 0.888, 2.831], [-3.077, 3.553, 2.831], [-7.692, 6.217, 2.831], [-7.692, 0.888, 2.831], [-9.23, 3.553, 2.831], [-4.615, 6.217, 2.831], [-4.615, 0.888, 2.831], [-6.153, 3.553, 2.831], [-1.54, 6.223, 4.722], [-1.54, 0.891, 4.721], [-3.081, 3.554, 4.724], [-7.689, 6.218, 4.723], [-7.689, 0.888, 4.723], [-9.229, 3.559, 4.721], [-4.619, 6.217, 4.724], [-4.615, 0.884, 4.723], [-6.15, 3.549, 4.727], [-9.226, 7.104, 5.346], [-9.229, 1.781, 5.333], [-1.543, 4.446, 5.341], [-6.153, 7.103, 5.357], [-6.149, 1.77, 5.349], [-7.685, 4.443, 5.344], [-3.084, 7.108, 5.345], [-3.082, 1.776, 5.345], [-4.616, 4.443, 5.356], [-9.226, 1.784, 7.222], [-1.549, 4.447, 7.227], [-3.092, 7.116, 7.232], [-3.087, 1.774, 7.237], [-9.225, 7.096, 7.244], [-7.679, 4.444, 7.241], [-6.143, 1.765, 7.256], [-4.616, 4.449, 7.258], [-6.154, 7.104, 7.257], [-1.552, 2.669, 7.829], [-7.679, 2.667, 7.828], [-1.548, 7.989, 7.828], [-9.235, 5.309, 7.853], [-3.078, 5.349, 7.879], [-4.608, 2.675, 7.874], [-7.684, 7.976, 7.895], [-3.088, 0.004, 7.898], [-6.146, 5.341, 7.904], [-1.563, 2.653, 9.716], [-1.554, 7.986, 9.705], [-7.686, 2.667, 9.73], [-3.081, 5.374, 9.771], [-9.25, 5.277, 9.751], [-4.615, 2.69, 9.799], [-7.696, 7.961, 9.833], [-3.114, 0.017, 9.803], [-6.148, 5.351, 9.831], [-9.237, 1.762, 10.234], [-9.282, 7.066, 10.329], [-6.135, 1.76, 10.346], [-1.595, 4.403, 10.43], [-7.688, 4.45, 10.364], [-3.088, 1.794, 10.411], [-4.586, 4.478, 10.45], [-3.096, 7.164, 10.485], [-6.144, 7.111, 10.603], [-7.52, 2.655, 11.832], [-2.18, 3.922, 12.642], [-1.096, 6.292, 12.582], [-0.552, 1.949, 12.742], [-3.265, 7.556, 12.777], [-5.995, 7.168, 12.982], [-6.467, 0.781, 13.252], [-7.289, 4.834, 13.223], [-4.307, 5.235, 13.151], [-3.454, 1.568, 13.21], [-8.0, 2.537, 14.468], [-8.77, 6.538, 14.521], [-0.88, 4.174, 14.831], [-1.705, 8.064, 14.921], [-3.377, 3.556, 14.984], [-4.199, 7.55, 15.059], [-5.754, 3.023, 15.626], [-6.548, 7.006, 15.701], [-7.075, 0.656, 15.997], [-7.827, 4.638, 15.989], [-2.554, 1.649, 16.641], [-3.338, 5.622, 16.633], [-8.808, 2.358, 17.049], [-9.57, 6.342, 17.105], [-4.215, 3.364, 17.755], [-4.975, 7.372, 17.761], [-5.508, 1.022, 18.042], [-6.277, 4.998, 18.046], [-8.712, 4.446, 18.595], [-7.938, 0.437, 18.592], [-1.919, 3.853, 19.078], [-2.685, 7.862, 19.072], [-3.209, 1.501, 19.322], [-3.982, 5.502, 19.309], [-7.877, 2.525, 20.069], [-8.605, 6.526, 20.151], [-4.884, 3.234, 20.406], [-5.667, 7.22, 20.442], [-9.574, 4.197, 21.176], [-8.794, 0.264, 21.192], [-1.627, 1.852, 21.47], [-2.471, 5.869, 21.422], [-4.826, 5.297, 22.009], [-4.017, 1.314, 21.978], [-7.28, 4.616, 22.352], [-6.486, 0.946, 22.299], [-8.596, 2.319, 22.82], [-9.556, 6.318, 22.663]]}, "structure_relaxed_in_r2scan": {"lattice_angstrom": [[-1.538, 7.993, 0.0], [-9.23, 0.0, 0.0], [1.395, 3.377, 39.34]], "species": ["Sn", "Sn", "Sn", "Sn", "Ni", "Sn", "Ni", "Sn", "Ni", "Ni", "Ni", "Ni", "Ni", "Ni", "Si", "Si", "Si", "Si", "Si", "Si", "Si", "Si", "Si", "C", "C", "C", "C", "C", "C", "C", "C", "C", "Si", "Si", "Si", "Si", "Si", "Si", "Si", "Si", "Si", "C", "C", "C", "C", "C", "C", "C", "C", "C", "Si", "Si", "Si", "Si", "Si", "Si", "Si", "Si", "Si", "C", "C", "C", "C", "C", "C", "C", "C", "C", "Si", "Si", "Si", "Si", "Si", "Si", "Si", "Si", "Si", "C", "C", "C", "C", "C", "C", "C", "C", "C", "Si", "Si", "Si", "Si", "Si", "Si", "Si", "Si", "Si", "C", "C", "C", "C", "C", "C", "C", "C", "C", "Si", "Si", "Si", "Si", "Si", "Si", "Si", "Si", "Si", "C", "C", "C", "C", "C", "C", "C", "C", "C", "Si", "Si", "Si", "Si", "Si", "Si", "Si", "Si", "Si", "C", "C", "C", "C", "C", "C", "C", "C", "C", "Si", "Si", "Si", "Si", "Si", "Si", "Si", "Si", "Si", "C", "C", "C", "C", "C", "C", "C", "C", "C", "Si", "Si", "Si", "Si", "Si", "Si", "Si", "Si", "Si", "C", "C", "C", "C", "C", "C", "C", "C", "C", "Si", "Si", "Si", "Si", "Si", "Si", "Si", "Si", "Si", "Ni", "Ni", "Sn", "Sn", "Ni", "Ni", "Sn", "Sn", "Sn", "Sn", "Ni", "Ni", "Sn", "Sn", "Ni", "Ni", "Sn", "Sn", "Ni", "Ni", "Sn", "Sn", "Sn", "Sn", "Ni", "Ni", "Sn", "Sn", "Ni", "Ni", "Sn", "Sn", "Ni", "Ni", "Sn", "Sn", "Sn", "Sn", "Ni", "Ni", "Sn", "Sn", "Ni", "Ni", "Sn", "Sn", "Ni", "Ni"], "cartesian_positions_angstrom": [[-5.257, 0.021, -15.8], [-6.055, 3.985, -15.594], [-2.338, 0.706, -15.489], [-3.232, 4.68, -15.273], [-7.222, 1.699, -14.946], [-9.214, 3.542, -15.052], [-7.84, 5.759, -14.859], [-9.879, 7.275, -14.423], [-2.141, 2.715, -13.71], [-2.973, 6.913, -13.656], [-5.181, 7.839, -13.446], [-7.643, 7.837, -13.455], [-9.258, 1.596, -13.454], [-7.509, 3.668, -13.294], [-7.227, 5.866, -12.484], [-7.338, 1.381, -12.364], [-1.805, 0.822, -12.341], [-4.566, 5.996, -12.235], [-1.728, 5.717, -12.234], [-9.523, 3.719, -12.266], [-4.814, 1.16, -12.162], [-3.305, 3.721, -12.158], [-5.754, 3.495, -12.094], [-7.635, 6.166, -10.535], [-7.662, 0.96, -10.47], [-1.589, 0.875, -10.437], [-1.547, 6.202, -10.411], [-4.586, 6.195, -10.351], [-9.286, 3.556, -10.386], [-4.633, 0.899, -10.315], [-3.104, 3.55, -10.285], [-6.101, 3.564, -10.257], [-9.19, 7.113, -9.935], [-9.25, 1.772, -9.839], [-6.146, 7.085, -9.799], [-7.694, 4.434, -9.799], [-3.071, 7.106, -9.774], [-3.091, 1.768, -9.724], [-1.554, 4.442, -9.702], [-6.152, 1.788, -9.686], [-4.604, 4.455, -9.635], [-9.214, 7.11, -7.967], [-9.236, 1.772, -7.916], [-6.157, 7.095, -7.89], [-7.702, 4.444, -7.891], [-3.07, 7.107, -7.878], [-3.077, 1.772, -7.845], [-1.543, 4.445, -7.836], [-6.16, 1.776, -7.824], [-4.608, 4.45, -7.788], [-10.753, 7.993, -7.281], [-9.226, 5.345, -7.263], [-7.695, 7.982, -7.256], [-7.708, 2.667, -7.249], [-4.615, 7.985, -7.244], [-1.533, 2.657, -7.237], [-6.167, 5.331, -7.229], [-4.614, 2.662, -7.206], [-3.07, 5.343, -7.206], [-7.695, 7.987, -5.353], [-7.699, 2.669, -5.35], [-9.229, 5.338, -5.357], [-4.616, 7.986, -5.346], [-4.615, 2.661, -5.325], [-6.161, 5.328, -5.337], [0.009, 0.001, -5.367], [-1.535, 2.661, -5.343], [-3.072, 5.335, -5.324], [-9.23, 7.106, -4.724], [-9.228, 1.774, -4.724], [-1.533, 4.442, -4.721], [-6.157, 7.103, -4.72], [-6.159, 1.773, -4.723], [-7.698, 4.443, -4.721], [-3.071, 7.11, -4.721], [-3.075, 1.771, -4.718], [-4.616, 4.443, -4.716], [-9.23, 7.105, -2.831], [-9.23, 1.776, -2.831], [-1.538, 4.441, -2.831], [-6.153, 7.105, -2.831], [-6.153, 1.776, -2.831], [-7.692, 4.441, -2.831], [-3.077, 7.105, -2.831], [-3.077, 1.776, -2.831], [-4.615, 4.441, -2.831], [-1.538, 6.217, -2.204], [-1.538, 0.888, -2.204], [-3.077, 3.553, -2.204], [-7.692, 6.217, -2.204], [-7.692, 0.888, -2.204], [-9.23, 3.553, -2.204], [-4.615, 6.217, -2.204], [-4.615, 0.888, -2.204], [-6.153, 3.553, -2.204], [-1.538, 6.217, -0.317], [-1.538, 0.888, -0.317], [-3.077, 3.553, -0.317], [-7.692, 6.217, -0.317], [-7.692, 0.888, -0.317], [-9.23, 3.553, -0.317], [-4.615, 6.217, -0.317], [-4.615, 0.888, -0.317], [-6.153, 3.553, -0.317], [-7.692, 7.993, 0.314], [-7.692, 2.664, 0.314], [-9.23, 5.329, 0.314], [-4.615, 7.993, 0.314], [-4.615, 2.664, 0.314], [-6.153, 5.329, 0.314], [0.0, 0.0, 0.314], [-1.538, 2.664, 0.314], [-3.077, 5.329, 0.314], [-7.692, 7.993, 2.206], [-7.692, 2.664, 2.206], [-9.23, 5.329, 2.206], [-4.615, 7.993, 2.206], [-4.615, 2.664, 2.206], [-6.153, 5.329, 2.206], [0.0, 0.0, 2.206], [-1.538, 2.664, 2.206], [-3.077, 5.329, 2.206], [-1.538, 6.217, 2.831], [-1.538, 0.888, 2.831], [-3.077, 3.553, 2.831], [-7.692, 6.217, 2.831], [-7.692, 0.888, 2.831], [-9.23, 3.553, 2.831], [-4.615, 6.217, 2.831], [-4.615, 0.888, 2.831], [-6.153, 3.553, 2.831], [-1.541, 6.221, 4.719], [-1.541, 0.892, 4.716], [-3.081, 3.554, 4.719], [-7.69, 6.217, 4.719], [-7.69, 0.887, 4.72], [-9.229, 3.558, 4.718], [-4.619, 6.216, 4.719], [-4.616, 0.884, 4.719], [-6.15, 3.55, 4.723], [-9.227, 7.102, 5.348], [-9.23, 1.78, 5.335], [-1.544, 4.445, 5.342], [-6.154, 7.103, 5.356], [-6.15, 1.771, 5.349], [-7.686, 4.443, 5.346], [-3.085, 7.109, 5.345], [-3.082, 1.776, 5.345], [-4.616, 4.444, 5.356], [-9.228, 1.783, 7.217], [-1.55, 4.445, 7.225], [-3.092, 7.116, 7.224], [-3.089, 1.777, 7.23], [-9.228, 7.097, 7.239], [-7.679, 4.443, 7.238], [-6.147, 1.765, 7.248], [-4.616, 4.451, 7.251], [-6.155, 7.103, 7.25], [-1.554, 2.667, 7.838], [-7.683, 2.666, 7.832], [-1.551, 7.99, 7.835], [-9.236, 5.307, 7.856], [-3.078, 5.351, 7.885], [-4.614, 2.678, 7.876], [-7.687, 7.975, 7.894], [-3.089, 0.006, 7.894], [-6.145, 5.341, 7.908], [-1.565, 2.653, 9.717], [-1.559, 7.992, 9.7], [-7.688, 2.664, 9.727], [-3.078, 5.372, 9.768], [-9.246, 5.284, 9.749], [-4.62, 2.686, 9.789], [-7.693, 7.962, 9.826], [-3.112, 0.016, 9.79], [-6.143, 5.348, 9.827], [-9.248, 1.76, 10.252], [-9.286, 7.077, 10.33], [-6.138, 1.758, 10.34], [-1.589, 4.404, 10.441], [-7.685, 4.454, 10.355], [-3.099, 1.786, 10.411], [-4.581, 4.469, 10.458], [-3.099, 7.162, 10.482], [-6.138, 7.111, 10.596], [-7.533, 2.663, 11.81], [-2.176, 3.942, 12.647], [-1.082, 6.3, 12.584], [-0.54, 1.946, 12.76], [-3.271, 7.543, 12.767], [-5.974, 7.175, 12.97], [-6.453, 0.789, 13.262], [-7.259, 4.8, 13.25], [-4.312, 5.218, 13.144], [-3.429, 1.578, 13.159], [-7.982, 2.528, 14.49], [-8.732, 6.534, 14.5], [-0.864, 4.171, 14.829], [-1.693, 8.051, 14.909], [-3.366, 3.534, 14.971], [-4.185, 7.581, 15.062], [-5.749, 3.026, 15.629], [-6.533, 7.014, 15.694], [-7.107, 0.632, 16.025], [-7.853, 4.639, 16.025], [-2.532, 1.654, 16.665], [-3.312, 5.627, 16.63], [-8.824, 2.352, 17.049], [-9.592, 6.349, 17.1], [-4.194, 3.377, 17.73], [-4.948, 7.375, 17.748], [-5.499, 1.021, 18.033], [-6.268, 5.023, 18.033], [-8.715, 4.457, 18.591], [-7.933, 0.431, 18.614], [-1.922, 3.858, 19.093], [-2.686, 7.852, 19.079], [-3.221, 1.494, 19.344], [-3.999, 5.491, 19.335], [-7.878, 2.527, 20.084], [-8.587, 6.519, 20.191], [-4.903, 3.226, 20.39], [-5.671, 7.211, 20.451], [-9.562, 4.216, 21.176], [-8.776, 0.257, 21.189], [-1.626, 1.856, 21.471], [-2.477, 5.877, 21.433], [-4.835, 5.289, 22.023], [-4.006, 1.304, 21.978], [-7.296, 4.603, 22.385], [-6.483, 0.955, 22.313], [-8.645, 2.287, 22.832], [-9.603, 6.311, 22.732]]}}], "notes_on_the_results": {"notes": ["the search could add or remove atoms at the chemical potentials given, as if from a reservoir, and the interface energy includes what that gained; had the two crystals been their only source, with pure elements left over, the same cells would give 2.16 J/m², or less if those elements reacted in turn"]}, "run_times": ["structure search with the learned potential PET-MAD, 3 runs (185 to 233 atoms): 817 to 917 s each on 16 vCPUs (AMD EPYC).", "r²SCAN relaxation in our DFT code, 2 runs (185 to 233 atoms): 213 to 409 s each on 16 vCPUs (Intel Xeon).", "r²SCAN single point in our DFT code (185 atoms): 947 s on 16 vCPUs (Intel Xeon).", "r²SCAN single point in our DFT code (233 atoms): 459 s on 16 vCPUs (AMD EPYC)."]}